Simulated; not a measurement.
{"formula": "SrGeO2S", "space_group": "Cmcm", "property": "spin–orbit splittings at the band edges", "method": {"name": "r²SCAN with spin–orbit coupling", "program": "dft", "known_error": "In our tests on 11 semiconductors with no atom heavier than tellurium, r²SCAN's split-off energies were typically 5% under the measured ones (in Carrier and Wei, arXiv:cond-mat/0403409), while its gaps are usually too narrow, and its spin splittings have had only one test against measurement (Sakano et al., arXiv:1205.3005)."}, "notes": ["The bands, and so the gap, were made self-consistent with spin–orbit coupling, with no atom moved.", "The crystal has an inversion, which with time reversal keeps every level twofold, so no band's spins are split.", "The remaining notes are on the crystal's structure and ground state.", "The gap in r²SCAN is typically 20 to 30% too narrow, by our tests."], "structure": {"cell": {"a": 5.899, "b": 11.498, "c": 5.277}, "sites": [["Sr", "4c", 0, 0.1374, 0.25], ["Ge", "4c", 0, 0.5385, 0.25], ["O", "8e", 0.2892, 0, 0], ["S", "4c", 0, 0.7307, 0.25]], "relaxed_in": "r²SCAN", "starting_structure": "a calculated one from the Alexandria database"}, "values": {"r²SCAN_gap_without_the_coupling_eV": 3.43, "r²SCAN_gap_with_the_coupling_eV": 3.42, "valence_top_at": "Γ", "conduction_bottom_at": "Γ", "valence_spin_splitting_meV": 0, "valence_spin_splitting_coefficient_α_eV_Å": 0, "conduction_spin_splitting_meV": 0, "conduction_spin_splitting_coefficient_α_eV_Å": 0}, "ground_state": {"method": "r²SCAN", "program": "dft", "energy_above_hull_meV_per_atom": 82, "magnetic_order": "none"}, "notes_on_the_results": {"notes": ["Without the coupling, neither edge is a threefold level that lies clear of the other bands, so no split-off energy is given."]}, "run_times": {"this_property": ["r²SCAN+SOC single point with band energies (10 atoms, 48 k-points, with a search for the band edges over many further k-points): 11 s on 16 vCPUs (AMD EPYC)."]}}